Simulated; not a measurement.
{"formula": "Rb3SbSe4", "space_group": "Pnma", "property": "Mössbauer parameters", "of": {"nucleus": "121Sb"}, "method": {"name": "r²SCAN+rVV10", "program": "dft", "known_error": "In our tests its isomer shifts missed 16 measured ones by 0.5 mm/s on average, and its quadrupole couplings missed 83 measured ones of various elements, three of them Sb's, by 10% in the median."}, "notes": ["The parameters are for atoms at rest. Velocities are for the γ ray of 37.13 keV. The coupling is eQVzz, for the ground level's tabulated quadrupole moment Q of −543 mb (Stone, IAEA, INDC(NDS)-0833, 2021).", "The isomer shift is against InSb, from the density at the nucleus by a straight line that is fitted to the measured shifts of 16 sites. In our tests that line put InSb itself at +0.47 mm/s, and not at zero. How well it ranks similar crystals hasn't been tested.", "Spin–orbit coupling is left out, which can move the gradients at and beside Sb. In our tests it moved some heavy elements' by next to nothing, and Bi's in Bi₂Se₃ by over half.", "Where the asymmetry is near 1, the signs and Vzz's axis say little.", "The remaining notes are on the crystal's structure and ground state.", "The gap in r²SCAN+rVV10 is typically 20 to 30% too narrow, by our tests."], "structure": {"cell": {"a": 9.85, "b": 11.433, "c": 10.134}, "sites": [["Rb", "4c", 0.1382, 0.25, 0.0884], ["Rb", "8d", 0.0587, 0.5441, 0.3028], ["Sb", "4c", 0.2213, 0.25, 0.5221], ["Se", "4c", -0.0046, 0.25, 0.4099], ["Se", "4c", 0.1847, 0.25, 0.764], ["Se", "8d", 0.1521, 0.5698, 0.9639]], "relaxed_in": "r²SCAN+rVV10", "starting_structure": "a calculated one from the Materials Project"}, "values": {"sites": {"Sb": {"isomer_shift_mm_per_s": 1.77, "quadrupole_coupling_mm_per_s": 1.53, "Vzz_1e21_V_per_m2": -3.5, "asymmetry": 0.87, "Vzz_axis": "along b"}}}, "ground_state": {"method": "r²SCAN+rVV10", "program": "dft", "energy_above_hull_meV_per_atom": 0, "magnetic_order": "none"}, "notes_on_the_results": {"notes": ["By Löwdin's projections, Sb's valence shell holds 1.41 s and 2.65 p electrons, of which the p orbital along the axis of Vzz holds 0.90 electrons, and the two across it 0.88 each on average. These counts move charge from anions to cations, so they compare only between sites with like neighbours, and to about 0.03 electron. In our tests an imbalance of under 0.2 electron followed the gradient poorly. In a few test crystals an s electron was worth about −19 mm/s of shift, and a p electron +1."]}, "run_times": {"this_property": ["r²SCAN+rVV10 single point with electric field gradients (32 atoms, 36 k-points): 29 s on 16 vCPUs (AMD EPYC).", "r²SCAN+rVV10 single point (32 atoms, 36 k-points): 48 s on 16 vCPUs (AMD EPYC).", "Together these used 21 vCPU-minutes."]}}